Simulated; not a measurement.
{"formula": "CaGa4O7", "space_group": "C2/c", "property": "point defect", "of": {"defect": "interstitial Ga"}, "method": {"name": "r²SCAN supercell at one k-point, searched from several starting structures in PBEsol, corrected for its size, and set against HSE06's band edges", "program": "VASP 6.6.1, with our DFT code for the band edges and the permittivity, and pydefect 0.10.1 for the correction"}, "notes": ["Charges from +3 to +1 were calculated, in a supercell of 96 atoms whose images lie 10.7 Å apart. There, at one mean-value k-point, away from Γ, VASP relaxed six defect structures with PBEsol, and then, with r²SCAN, the best at each charge that the defect held. A relaxation stops, often at its first step in the second functional, once it is predicted to gain under 4 meV more in the first or 8 meV in the second, and that gain is counted. One that runs out of steps may have up to 50 meV left. The size correction (after Kumagai and Oba) uses a static permittivity of 7.0 to 15.1 by axis.", "Only its likeliest places were calculated, so a lower one may have been missed. Only the nearest neighbours are listed, so longer bonds may be left out.", "The remaining notes are on the crystal's structure and ground state.", "The gap in r²SCAN is typically 20 to 30% too narrow, by our tests."], "caution": "Some of these results are doubtful; see the notes after them.", "structure": {"cell": {"a": 13.113, "b": 9.119, "c": 5.617, "beta": 104.78}, "sites": [["Ca", "4e", 0, 0.2066, 0.25], ["Ga", "8f", 0.121, 0.4365, 0.7447], ["Ga", "8f", 0.16, 0.0852, 0.8134], ["O", "4e", 0, 0.464, 0.25], ["O", "8f", 0.1136, 0.25, 0.6355], ["O", "8f", 0.1141, 0.0659, 0.0935], ["O", "8f", 0.1929, 0.4384, 0.0801]], "relaxed_in": "r²SCAN", "starting_structure": "a measured one from the Crystallography Open Database"}, "values": {"stable_charges": null, "transition_levels": null, "formation_energy_with_fermi_level_at_valence_band_top_eV": null, "formation_energy_with_fermi_level_in_mid_gap_eV": null}, "ground_state": {"method": "r²SCAN", "program": "our DFT code", "energy_above_hull_meV_per_atom": 0, "magnetic_order": "none"}, "notes_on_the_results": {"notes": ["The band edges are HSE06's, by our DFT code, 4.5 eV apart. Aligned by the mean electrostatic potential, HSE06's valence-band top lies 0.79 eV below r²SCAN's, and its conduction-band bottom 0.38 eV above r²SCAN's, whose gap is 3.30 eV with the supercell's settings. Unless it is said below, a deep level stays put while those edges move, so its depth changes by that edge's shift.", "The defect's levels aren't settled, since at a charge of +2 and +1 the whole cell rearranged. Started from the same rearrangement, the perfect supercell gains nothing that matters in PBEsol, so the rearrangement is the defect's own, and reaches too far for this cell.", "The study goes on without counting those runs of the defect, so none of the numbers below is settled. That leaves no calculated state at a charge of +2 and +1, though one there may be stable. It may lie far lower, so any formation energy below may be far too high, and any charge beyond those that were calculated is a guess. As the Fermi level rises through the gap, the defect's charge goes from +3 to +2, then +1, then 0. (+3/+2) isn't settled: at a charge of +2, a state that holds its electron may be missing. (+2/+1) isn't settled: at a charge of +2, a state that holds its electron may be missing. (+1/0) isn't settled: at a charge of +1, a state that holds its electron may be missing. It isn't known whether the defect can turn negative.", "At a charge of +3, it has 4 O at 1.89 to 1.93 Å.", "Formation energy, not settled: −0.29 eV with the Fermi level in mid-gap (−7.00 eV at the valence-band top and 5.89 eV or less at the conduction-band bottom), under the conditions of growth that favour the defect most, with a chemical potential, counted from the element at 0 K, of −0.16 eV for Ga, in equilibrium with solid CaGa₂O₄ from the Materials Project and solid GaO from our own calculations. Under the conditions that favour it least, it costs 3.42 eV more. Where the energy is below zero, the defect would form until it had moved the Fermi level.", "At a charge of +3, +2 and +1 at least one starting structure didn't settle, or rearranged the whole cell, and is left out. Not every starting structure settled in the search for a distortion that traps an electron at a charge of +3, so a lower state at a charge of +2 may have been missed.", "These further numbers aren't settled. States at a charge of +2 and +1 aren't counted, since the whole cell rearranged. If they are counted, then by r²SCAN's own states, at +3, +2 and +1, the metastable (+2/+1) lies 2.07 eV below the conduction-band bottom, (+3/+1) lies 1.65 eV below the conduction-band bottom, the metastable (+3/+2) lies 1.24 eV below the conduction-band bottom and the uncounted state at a charge of +2 misses being stable by 0.41 eV."], "on_the_method": {"known_error": "This sort of defect wasn't checked systematically, but donors' levels deeper than 0.1 eV were 0.4 eV from measured ones on average, and anion vacancies' 0.6 eV; formation energies were 0.5 eV off for Schottky and Frenkel pairs, nearly all in halides, and a like calculation of neutral oxygen vacancies was 0.8 eV off."}}, "run_times": {"this_property": ["Our DFT code, r²SCAN single point (24 atoms, 32 k-points): 11 s on 4 vCPUs (Intel Xeon 6975P-C).", "Our DFT code, HSE06 single point with band energies (24 atoms, 24 k-points, bands at 1 k-point): 82 s on 16 vCPUs (AMD EPYC).", "Our DFT code, r²SCAN single point with band energies (24 atoms, 60 k-points, bands at 4 k-points): 18 s on 4 vCPUs (Intel Xeon 6975P-C).", "Our DFT code, r²SCAN DFPT Γ-point phonons, permittivity and Born charges with their ground state (24 atoms, 32 k-points, further k-points of its own for the field's response): 77 s on 16 vCPUs (AMD EPYC).", "pydefect, finite-size charge corrections, 13 runs: 2 to 6 s each on 4 vCPUs, summing to 38 s.", "Its runs, timed or not, include those on the perfect crystal, and any on an element, but not those behind its hull of competing phases."]}}